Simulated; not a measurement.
{"formula": "Sr2MgZrS5", "space_group": "Cmc2_1", "property": "Bader charges", "method": {"name": "r²SCAN, with Bader's analysis of the density", "program": "our DFT code", "known_error": "In our tests on over 100 crystals, our DFT code's and VASP's mean charges of an element differed by 0.01 e in the median, and by about 0.3 e at most, in perchlorates, where our DFT code's match a calculation with all the electrons."}, "notes": ["Sites are numbered by element in the order of the structure's list, and are given only where an element's atoms differ by 0.05 e or more.", "A Bader charge is not an oxidation state: in a salt it's usually smaller, and in an alloy it also counts how the atoms share the space.", "Our own script averages the atoms' charges, and gives any maximum of the density on a bond between two like atoms of a non-metal or metalloid to those atoms.", "The remaining notes are on the crystal's structure and ground state.", "The gap in r²SCAN is typically 20 to 30% too narrow, by our tests."], "values": {"mean_charges_e": {"Sr": 1.55, "Mg": 1.68, "Zr": 2.22, "S": -1.4}, "charges_of_unlike_sites_e": {"S1": -1.48, "S2": -1.31, "S3": -1.33, "S4": -1.36, "S5": -1.52}, "mean_basin_volumes_Å3": {"Sr": 18.9, "Mg": 6.0, "Zr": 12.8, "S": 31.4}}, "structure": {"cell": {"a": 3.95, "b": 16.83, "c": 12.851}, "sites": [["Sr", "4a", 0, 0.0946, 0], ["Sr", "4a", 0, 0.1305, 0.3636], ["Mg", "4a", 0, 0.4486, 0.219], ["Zr", "4a", 0, 0.2196, 0.6451], ["S", "4a", 0, 0.0668, 0.6127], ["S", "4a", 0, 0.2731, 0.0075], ["S", "4a", 0, 0.3004, 0.2752], ["S", "4a", 0, 0.3667, 0.6712], ["S", "4a", 0, 0.4986, 0.8897]], "relaxed_in": "r²SCAN", "starting_structure": "a calculated one from the Alexandria database"}, "ground_state": {"method": "r²SCAN", "program": "our DFT code", "energy_above_hull_meV_per_atom": 36, "magnetic_order": "none"}, "run_times": {"this_property": ["Our DFT code, r²SCAN single point with Bader charges (18 atoms, 120 k-points): 44 s on 4 vCPUs (AMD EPYC)."]}}